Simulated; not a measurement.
{"formula": "Pb2CdO2Br2", "space_group": "C2/m", "property": "band gap", "method": {"name": "HSE06, without phonons or spin–orbit coupling, but for the values that name the coupling", "program": "dft", "known_error": "In our tests on ten halides of Tl or Pb, HSE06 without spin–orbit coupling missed the measured gap by 0.3 eV on average, either way."}, "notes": ["HSE06's band edges were sought on its k-mesh, at points where the ground state's bands lie at or near their edges, and where its own levels pointed to a narrower gap. So a place that symmetry doesn't fix is usually taken from those bands, and is only rough.", "The change that spin–orbit coupling makes to the gap is from HSE06 made self-consistent with it.", "In our tests on five halides of Tl or Pb, HSE06's gap with the coupling was 0.4 to 1.0 eV narrower than the measured one.", "Coordinates of k are in the reciprocal axes of the conventional cell."], "values": {"band_gap_eV": 3.09, "gap_type": "indirect", "valence_top_at": "zone-boundary point k = (1, 0, 0)", "conduction_bottom_at": "near k = (1.05, 0, −0.38)", "least_direct_gap_eV": 3.31, "least_direct_gap_at": "near k = (1.03, 0, −0.22)", "band_gap_with_spin_orbit_eV": 2.93, "least_direct_gap_with_spin_orbit_eV": 3.12}, "structure": {"cell": {"a": 12.37, "b": 3.88, "c": 7.968, "beta": 123.25}, "sites": [["Pb", "4i", 0.1864, 0, 0.7704], ["Cd", "2a", 0, 0, 0], ["O", "4i", 0.1935, 0, 0.0651], ["Br", "4i", 0.4292, 0, 0.6914]], "relaxed_in": "r²SCAN+rVV10", "starting_structure": "a calculated one, made by putting other elements into a structure from the Materials Project or the Crystallography Open Database and relaxing it with the learned potential PET-OMat"}, "ground_state": {"method": "r²SCAN+rVV10", "program": "dft", "energy_above_hull_meV_per_atom": 0, "band_gap_eV": 2.54, "band_gap_with_spin_orbit_eV": 2.38, "magnetic_order": "none"}, "run_times": {"this_property": ["HSE06 single point with band energies, 2 runs (7 atoms): 14 s (72 k-points, bands at 6 k-points) and 14 s (30 k-points, bands at 3 k-points) on 16 vCPUs (AMD EPYC).", "HSE06+SOC single point with band energies (7 atoms, 30 k-points, bands at 3 k-points): 30 s on 16 vCPUs (AMD EPYC).", "Together these used 15 vCPU-minutes."]}}